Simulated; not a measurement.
{"formula": "ScRuP", "space_group": "P-62m", "property": "Seebeck coefficient against doping and temperature", "of": {"carriers": "electrons"}, "method": {"name": "Boltzmann equation at a constant relaxation time, on HSE06's bands with spin–orbit coupling, as our own script fitted them to its levels and r²SCAN's", "program": "The DFT code and BoltzTraP2 26.3.1", "known_error": "In our tests on five undoped semimetals at 300 K, it had the wrong sign in two, and missed the measured coefficients by 8 to 79 μV/K, while it gave another, Fe₂VAl, a false gap of about 1 eV. In later tests with the DFT code on ScAs and WSi₂, whose bands overlap by over 1 eV, it had the right signs, and missed their small coefficients by up to 7 μV/K. Our only test on a doped crystal whose bands overlap by over 0.1 eV in r²SCAN was Cu₃SbSe₄, which is really a semiconductor, and there it missed measured coefficients by up to 370 μV/K."}, "notes": ["Each mass is that of one parabolic band with as many electrons and the same conductivity or Seebeck coefficient. Those are of the electrons alone, and count the undoped crystal's own among them. The Seebeck mass is null where no such band was found.", "While one sign of carrier conducts, the coefficient depends on how the relaxation time changes with energy, and not on its length. The second set of values has scattering in proportion to the density of states, which in doped crystals missed measurements by more, nearly always falling short, and sometimes had the wrong sign. Among undoped semimetals it had the measured sign in CoSi, NbP, NbAs, TaAs and ScAs, but on r²SCAN's bands not in Fe₂VAl.", "Doping only moves the Fermi level in the static crystal's bands, which is crude at 10²¹ per cm³. Phonon drag and polarons are left out, and whether the crystal can be so doped or so heated isn't calculated."], "caution": "Some of these results are doubtful; see the notes after them.", "values": {"net_doping_per_cm3": [1e+18, 1e+19, 1e+20, 1e+21], "seebeck_coefficient_microvolt_per_K": {"300 K": [-2, -2, -2, -1], "600 K": [-4, -4, -4, -2], "900 K": [-4, -4, -4, -2]}, "seebeck_coefficient_with_scattering_by_density_of_states_microvolt_per_K": {"300 K": [2, 2, 2, 2], "600 K": [7, 7, 6, 5], "900 K": [10, 10, 10, 10]}, "seebeck_coefficient_by_axis_microvolt_per_K": {"a": {"300 K": [-12, -12, -12, -10], "600 K": [-20, -20, -20, -18], "900 K": [-24, -24, -24, -24]}, "c": {"300 K": [-1, -1, -1, -1], "600 K": [-2, -2, -2, -1], "900 K": [-2, -2, -2, 0]}}, "conductivity_over_relaxation_time_1e18_per_ohm_m_s": {"300 K": [380, 380, 380, 390], "600 K": [380, 380, 380, 390], "900 K": [380, 380, 380, 380]}, "conductivity_over_relaxation_time_by_axis_1e18_per_ohm_m_s": {"a": {"300 K": [40, 40, 40, 44], "600 K": [40, 40, 40, 43], "900 K": [40, 40, 40, 43]}, "c": {"300 K": [1100, 1100, 1100, 1100], "600 K": [1100, 1100, 1100, 1100], "900 K": [1100, 1100, 1100, 1100]}}, "undoped_seebeck_coefficient_microvolt_per_K": {"300 K": -2, "600 K": -4, "900 K": -4}, "undoped_seebeck_coefficient_with_scattering_by_density_of_states_microvolt_per_K": {"300 K": 2, "600 K": 7, "900 K": 10}, "undoped_seebeck_coefficient_by_axis_microvolt_per_K": {"a": {"300 K": -12, "600 K": -20, "900 K": -24}, "c": {"300 K": -1, "600 K": -2, "900 K": -2}}, "undoped_conductivity_over_relaxation_time_1e18_per_ohm_m_s": {"300 K": 380, "600 K": 380, "900 K": 380}, "undoped_conductivity_over_relaxation_time_by_axis_1e18_per_ohm_m_s": {"a": {"300 K": 40, "600 K": 40, "900 K": 40}, "c": {"300 K": 1100, "600 K": 1100, "900 K": 1100}}, "undoped_carriers_of_each_sign_per_cm3": {"300 K": 7.1e+21, "600 K": 7.1e+21, "900 K": 7.1e+21}, "fermi_level_above_the_conduction_band_bottom_eV": {"300 K": [0.85, 0.85, 0.86, 0.91], "600 K": [0.85, 0.85, 0.86, 0.91], "900 K": [0.85, 0.85, 0.85, 0.91]}, "conductivity_mass_in_electron_masses": {"300 K": [0.87, 0.87, 0.87, 0.92], "600 K": [0.87, 0.87, 0.88, 0.93], "900 K": [0.88, 0.88, 0.88, 0.94]}, "seebeck_mass_in_electron_masses": {"300 K": [null, null, null, null], "600 K": [null, null, null, null], "900 K": [null, null, null, null]}, "highest_power_factor_over_relaxation_time_1e10_W_per_m_K2_s": {"300 K": 0.18, "600 K": 0.51, "900 K": 0.57}, "doping_at_that_power_factor_per_cm3": {"300 K": 1e+17, "600 K": 1e+17, "900 K": 1e+17}, "seebeck_coefficient_at_that_power_factor_microvolt_per_K": {"300 K": -2, "600 K": -4, "900 K": -4}, "overlap_of_these_bands_eV": 1.92}, "structure": {"cell": {"a": 6.54, "c": 3.618}, "sites": [["Sc", "3f", 0.41, 0, 0], ["Ru", "3g", 0.7569, 0, 0.5], ["P", "1a", 0, 0, 0], ["P", "2d", "1/3", "2/3", 0.5]], "relaxed_in": "r²SCAN", "starting_structure": "a calculated one from the Materials Project"}, "ground_state": {"method": "r²SCAN", "program": "dft", "energy_above_hull_meV_per_atom": 0, "magnetic_order": "none"}, "notes_on_the_results": {"notes": ["The bands are r²SCAN's, corrected by a fit to HSE06's own levels at 51 k-points. Near the edges the fit misses a point that is left out of it by about 12 meV, on average.", "The bands have an overlap of 1.92 eV, against an overlap of 1.41 eV in r²SCAN with spin–orbit coupling. A narrow gap or an overlap can change much with the method, and these results with it.", "Within 0.3 eV of their bottom, the conduction bands have minima at a point near k = (0.22, 0, 0.49) (one valley, with one spin), at a point near k = (0.11, 0.11, 0.5) (one valley, with one spin, 0.01 eV higher) and at a point near k = (0.22, 0, 0.5) (one valley, 0.03 eV higher). Here k is in the reciprocal axes of the conventional cell. Near the conduction band's bottom the fit misses one of HSE06's own levels by 37 meV, so a valley there may be only the fit's, and the electrons' masses and coefficients may be well off. Valleys with a barrier of under 15 meV between them count as one. Where the coupling parts the spins, a valley that is named for a point may lie beside it.", "BoltzTraP2 interpolated the bands from 713 k-points that symmetry leaves distinct, and misses further points in and around the overlap by about 8 meV.", "If the real crystal has a gap, even HSE06 may leave it too narrow or closed, since the structure was relaxed without one, which can move the bonds that set it.", "The undoped crystal's own electrons and holes change the coefficient by 10 μV/K or more up to 10²¹ per cm³ at 300 K, up to 10²¹ at 600 K and up to 10²¹ at 900 K, and the second set's often at heavier doping and lower temperature too. Those values hang on the overlap, and on giving electrons and holes the same relaxation time.", "The undoped values hang on the overlap, and the coefficient above all on the assumption that electrons and holes have the same relaxation time. At 300, 600 and 900 K the two sets disagree even in its sign, so the bands alone don't settle it.", "The values without an axis are for grains of all orientations side by side. It can conduct under 5% as well in the plane of a and b as it does at best, so the coefficient there is of little use, and a few carriers of the other sign can set it.", "The highest power factor is sought among the dopings of 10¹⁷ to 10²¹ per cm³ that give the coefficient the carriers' own sign, and leave the Fermi level within 0.5 eV of the overlap. At 300, 600 and 900 K it is still rising at one of those limits. At 300, 600 and 900 K its coefficient is under 100 μV/K in size, so the carriers' own conduction of heat would leave a poor thermoelectric."]}, "run_times": {"this_property": ["r²SCAN+SOC single point with band energies, 11 runs (9 atoms, 588 k-points): from 18 s (bands at 9 k-points) to 45 s (bands at 127 k-points) on 16 vCPUs (AMD EPYC), summing to 6.3 min.", "Gaussian-process model of a hybrid's correction to the bands, 4 runs: 2 to 4 s each on 4 vCPUs (Intel Xeon), summing to 10 s.", "HSE06+SOC single point with band energies, 3 runs (9 atoms, 45 k-points, light settings): from 4.4 min (bands at 12 k-points) to 7.6 min (bands at 18 k-points) on 16 vCPUs (AMD EPYC), summing to 17 min.", "BoltzTraP2, band interpolation and Boltzmann transport (9 atoms, 32 bands, 713 irreducible k-points): 49 s on 4 vCPUs (Intel Xeon).", "BoltzTraP2, band interpolation and search for valleys (9 atoms, 32 bands, 713 irreducible k-points): 33 s on 4 vCPUs (Intel Xeon).", "Together these used 6.3 vCPU-hours."]}}